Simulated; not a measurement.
{"formula": "Na2CoV2O4F6·2H2O", "space_group": "P2_1/c", "property": "electric field gradients and quadrupole couplings", "method": {"name": "r²SCAN+U (U = 2.3 eV on Co and 1 eV on V)", "program": "dft", "known_error": "In our tests on 74 crystals, none a known magnet or with a U, 83 quadrupole couplings lay typically 10% from the measured ones, but small ones can be far off, and in four salts with nearly degenerate d orbitals Fe's Mössbauer splittings were mostly 1.6 to 3 times too large."}, "notes": ["The gradients are for atoms at rest. Vzz is the tensor's principal value of largest size. A coupling is the size of eQVzz/h, for the isotope's tabulated quadrupole moment Q (Stone, IAEA, INDC(NDS)-0833, 2021). A site's number counts its element's sites in the structure's order.", "The gradients are those of the magnetic state, whose order, uneven filling of the orbitals or slight distortion can give a site a gradient or an asymmetry that the structure's symmetry forbids. Where it makes a site's atoms differ, the largest is given. An NQR line leaves out the hyperfine field of that order, which would split it.", "Our tests had no ²H. Where water or a CH₃, NH₃ or NH₄ group turns, a measured coupling is an average, and can be far smaller.", "The remaining notes are on the crystal's structure and ground state.", "In our tests on oxides, the gap in r²SCAN with a U missed measured ones by 0.5 eV on average, and was about as often too wide as too narrow.", "r²SCAN+U can choose the wrong magnetic order, or give one to a crystal that really has none."], "caution": "Some of these results are doubtful; see the notes after them.", "values": {"sites": {"Na": {"Vzz_1e21_V_per_m2": 0.86, "asymmetry": 0.11, "Vzz_axis": "at 79° to its shortest bond (to F)", "isotope": "23Na", "quadrupole_coupling_size_MHz": 2.17, "highest_NQR_line_MHz": 1.09}, "Co": {"Vzz_1e21_V_per_m2": 8.79, "asymmetry": 0.88, "isotope": "59Co", "quadrupole_coupling_size_MHz": 89.3, "highest_NQR_line_MHz": 17.5}, "V": {"Vzz_1e21_V_per_m2": -6.43, "asymmetry": 0.48, "isotope": "51V", "quadrupole_coupling_size_MHz": 8.08, "highest_NQR_line_MHz": 1.69}, "O1": {"Vzz_1e21_V_per_m2": -13.0, "asymmetry": 0.76, "isotope": "17O", "quadrupole_coupling_size_MHz": 8.03, "highest_NQR_line_MHz": 2.21}, "O2": {"Vzz_1e21_V_per_m2": -3.41, "asymmetry": 0.25, "isotope": "17O", "quadrupole_coupling_size_MHz": 2.11, "highest_NQR_line_MHz": 0.625}, "O3": {"Vzz_1e21_V_per_m2": -3.71, "asymmetry": 0.61, "isotope": "17O", "quadrupole_coupling_size_MHz": 2.29, "highest_NQR_line_MHz": 0.647}, "H1": {"Vzz_1e21_V_per_m2": 3.59, "asymmetry": 0.12, "isotope": "2H", "quadrupole_coupling_size_MHz": 0.248, "highest_NQR_line_MHz": 0.193}, "H2": {"Vzz_1e21_V_per_m2": 3.65, "asymmetry": 0.12, "isotope": "2H", "quadrupole_coupling_size_MHz": 0.252, "highest_NQR_line_MHz": 0.196}, "F1": {"Vzz_1e21_V_per_m2": 8.5, "asymmetry": 0.2}, "F2": {"Vzz_1e21_V_per_m2": 8.94, "asymmetry": 0.09}, "F3": {"Vzz_1e21_V_per_m2": 4.88, "asymmetry": 0.86}}}, "structure": {"cell": {"a": 8.241, "b": 5.223, "c": 10.24, "beta": 90.12}, "sites": [["Na", "4e", 0.4605, 0.0455, 0.8361], ["Co", "2a", 0, 0, 0], ["V", "4e", 0.2891, 0.5296, 0.9931], ["O", "4e", 0.048, 0.5514, 0.7017], ["O", "4e", 0.1431, 0.1754, 0.516], ["O", "4e", 0.2026, 0.6972, 0.4501], ["H", "4e", 0.0148, 0.718, 0.7361], ["H", "4e", 0.1625, 0.5379, 0.725], ["F", "4e", 0.3372, 0.0715, 0.3185], ["F", "4e", 0.3303, 0.6244, 0.1643], ["F", "4e", 0.4746, 0.2238, 0.5308]], "relaxed_in": "r²SCAN+U (U = 2.3 eV on Co and 1 eV on V)", "starting_structure": "a calculated one from the Materials Project"}, "ground_state": {"method": "r²SCAN+U", "program": "dft", "energy_above_hull_meV_per_atom": 0, "magnetic_order": "ferromagnetic", "kind_of_order_is_decided_in_this_method": false}, "notes_on_the_results": {"notes": ["Among the atoms of Na, Vzz lies along 2 different directions.", "Where the asymmetry is near 1, Vzz's sign and axis say little.", "The remaining notes are on the crystal's structure and ground state.", "The magnetic order is undecided, since the lowest states are too close to rank with confidence.", "The electrons with a U may settle in several states, and this is the lowest that a search found in this cell."]}, "run_times": {"this_property": ["r²SCAN+U single point with electric field gradients (42 atoms, 96 k-points, spin-polarised): 85 s on 16 vCPUs (AMD EPYC)."]}}